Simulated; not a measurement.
{"material": "amorphous Ca₂La₂O₅ on Si", "family": "amorphous insulators on silicon, germanium and other cubic channels", "design": {"channel": "Si", "host": "La", "guest": "Ca", "share": 0.5, "nitrogen": 0}, "what": "one cell of amorphous Ca₂La₂O₅", "formula": "Ca22La22O55", "method": "Quenched from the melt with the learned potential PET-MAD, which also gave the vibrations, and relaxed with its cell in r²SCAN (our DFT code). The gap with vibrations is from one snapshot, so its difference from the gap at rest is noisy. A gap is at Γ. It passes over one filled level for every 20 anions, and up to as many empty ones that are spread over fewer than ten atoms. The optical permittivity is from r²SCAN in VASP.", "check_against_measurements": {"summary": "This method failed its check, against internal photoemission from one group on 12 channels and photoemission from seven groups on silicon. Between channels, a change in the insulator's conduction edge over the channel's valence edge was 0.68 eV off (root mean square), where 0.5 was allowed and predicting no change gives 0.70. A change of insulator was 0.69 eV off for electrons, against 0.64, and 0.87 for holes, against 0.92. Without silica, both were about twice as far off as predicting no change. Against internal photoemission, the conduction edges of insulators other than silica lay 0.5 eV too low on silicon, on average, and 0.5 eV too high on germanium. Barriers for holes were 0.7 eV too high on average, and Al₂O₃'s and HfO₂'s on silicon 0.9 to 2.3 eV too high. Nine of the alloy channels weren't compared, SiGe among them. The channel's gap, which the barrier for electrons subtracts, is unchecked, as are the density, the permittivity and the bonds.", "properties": {}}, "caveats": ["By our own rule, a cell is partly crystallised if its cations' strongest Bragg peak is over half a perfect crystal's. Glassy ones have 0.15 to 0.4 of it, and some lie between.", "The hybrid's gaps of these glasses can miss those of real films by about 2 eV either way. Silica's is 9.9 eV against a measured 8.9 (Afanas'ev and Stesmans, 2000)."], "quench_ps": 14.7, "partly_crystallised": false, "density_g_cm3": 4.481, "optical_permittivity_zz": 3.611, "gap_ev": {"r2scan": 3.143, "hse06": 4.102, "dielectric_dependent_pbe0": 5.055, "dielectric_dependent_pbe0_with_vibrations": 4.813}, "cations": {"Ca": {"anions_around": 5.136, "median_bond_angstrom": 2.322}, "La": {"anions_around": 6.0, "median_bond_angstrom": 2.447}}, "largest_force_left_ev_angstrom": 0.018, "structure_from_learned_potential": {"lattice_angstrom": [[12.134, 0.0, 0.0], [0.0, 12.134, 0.0], [0.0, 0.0, 12.134]], "sites_fractional": [["Ca", 0.7089, 0.0515, 0.3025], ["O", 0.7864, 0.1053, 0.4671], ["O", 0.6011, 0.3901, 0.5105], ["La", 0.9543, 0.8008, 0.0731], ["Ca", 0.1274, 0.6983, 0.8734], ["La", 0.1513, 0.0154, 0.9183], ["La", 0.6775, 0.9945, 0.9896], ["Ca", 0.7713, 0.074, 0.6475], ["O", 0.3156, 0.3223, 0.9508], ["O", 0.039, 0.1645, 0.9551], ["O", 0.0569, 0.8713, 0.8377], ["Ca", 0.2111, 0.8829, 0.1685], ["O", 0.2777, 0.5264, 0.6672], ["La", 0.3535, 0.4963, 0.8621], ["O", 0.5075, 0.7224, 0.1798], ["La", 0.971, 0.1204, 0.14], ["Ca", 0.3285, 0.3556, 0.6112], ["O", 0.6889, 0.5517, 0.1289], ["Ca", 0.5074, 0.854, 0.3033], ["La", 0.8259, 0.2432, 0.8849], ["O", 0.1766, 0.7322, 0.0717], ["O", 0.9652, 0.2572, 0.4896], ["La", 0.5549, 0.577, 0.4588], ["O", 0.3364, 0.9546, 0.287], ["La", 0.9773, 0.0769, 0.4337], ["Ca", 0.251, 0.1098, 0.6329], ["La", 0.4067, 0.9347, 0.8299], ["O", 0.2783, 0.9132, 0.6621], ["La", 0.4265, 0.0594, 0.1249], ["Ca", 0.6514, 0.4668, 0.9673], ["Ca", 0.8667, 0.5392, 0.1774], ["O", 0.3375, 0.5394, 0.0798], ["La", 0.0917, 0.4798, 0.6834], ["O", 0.0735, 0.1871, 0.2878], ["Ca", 0.3618, 0.3524, 0.1195], ["Ca", 0.0761, 0.6435, 0.4248], ["O", 0.2994, 0.1001, 0.8147], ["Ca", 0.1453, 0.3004, 0.8757], ["O", 0.3652, 0.2064, 0.2335], ["O", 0.7432, 0.547, 0.7969], ["Ca", 0.6752, 0.7317, 0.0981], ["O", 0.586, 0.9804, 0.1736], ["O", 0.7817, 0.2586, 0.6673], ["O", 0.3115, 0.9349, 0.0223], ["O", 0.3149, 0.7195, 0.8395], ["La", 0.3565, 0.7068, 0.6431], ["Ca", 0.4546, 0.2284, 0.8708], ["O", 0.0567, 0.5379, 0.2664], ["O", 0.1998, 0.7456, 0.5168], ["O", 0.4487, 0.4679, 0.3367], ["La", 0.8521, 0.6405, 0.6172], ["La", 0.479, 0.2876, 0.3755], ["La", 0.7151, 0.3124, 0.1581], ["O", 0.6449, 0.3046, 0.871], ["O", 0.96, 0.0308, 0.6419], ["La", 0.6309, 0.4032, 0.7059], ["Ca", 0.6162, 0.8182, 0.5576], ["O", 0.7861, 0.1457, 0.0776], ["O", 0.5385, 0.6018, 0.648], ["O", 0.6605, 0.8991, 0.3981], ["O", 0.4558, 0.7615, 0.4683], ["O", 0.9754, 0.6197, 0.0281], ["O", 0.5503, 0.8286, 0.9488], ["O", 0.9729, 0.361, 0.7979], ["O", 0.9976, 0.6389, 0.747], ["O", 0.5071, 0.0685, 0.9471], ["Ca", 0.8727, 0.8941, 0.8044], ["O", 0.1594, 0.0124, 0.4846], ["Ca", 0.3045, 0.8882, 0.465], ["Ca", 0.9116, 0.5162, 0.8882], ["O", 0.5098, 0.8358, 0.7072], ["Ca", 0.2437, 0.1287, 0.3518], ["O", 0.5403, 0.3622, 0.1036], ["Ca", 0.0154, 0.3771, 0.3609], ["O", 0.7226, 0.6702, 0.4697], ["O", 0.9947, 0.5145, 0.5225], ["O", 0.891, 0.9876, 0.2745], ["La", 0.1458, 0.5487, 0.0985], ["O", 0.1562, 0.5031, 0.8926], ["O", 0.7767, 0.051, 0.8333], ["La", 0.0876, 0.8707, 0.6229], ["O", 0.0701, 0.9651, 0.0913], ["O", 0.4484, 0.3633, 0.7444], ["O", 0.1689, 0.2829, 0.6816], ["O", 0.7995, 0.8331, 0.972], ["La", 0.3935, 0.7291, 0.0235], ["O", 0.9585, 0.7708, 0.5022], ["O", 0.6476, 0.226, 0.3176], ["Ca", 0.5088, 0.5367, 0.1746], ["O", 0.5161, 0.5909, 0.929], ["O", 0.7627, 0.7992, 0.6869], ["Ca", 0.9838, 0.2285, 0.6649], ["O", 0.8309, 0.3939, 0.0126], ["O", 0.3433, 0.2073, 0.4952], ["La", 0.6193, 0.7091, 0.8075], ["O", 0.8386, 0.7301, 0.2035], ["La", 0.7734, 0.2943, 0.4627], ["La", 0.8238, 0.8127, 0.3696], ["O", 0.8436, 0.3788, 0.2915]]}, "structure_after_r2scan": {"lattice_angstrom": [[12.154, -0.118, -0.105], [-0.118, 12.083, 0.058], [-0.105, 0.058, 12.16]], "sites_fractional": [["Ca", 0.7035, 0.0536, 0.3064], ["O", 0.7798, 0.1085, 0.4708], ["O", 0.5979, 0.392, 0.5114], ["La", 0.9504, 0.8011, 0.0555], ["Ca", 0.135, 0.7021, 0.875], ["La", 0.1406, 0.0178, 0.9255], ["La", 0.6722, 0.9951, 0.9894], ["Ca", 0.7648, 0.0786, 0.6492], ["O", 0.3115, 0.3248, 0.9574], ["O", 0.0334, 0.1705, 0.9628], ["O", 0.0402, 0.8649, 0.868], ["Ca", 0.2068, 0.8814, 0.1705], ["O", 0.2868, 0.5204, 0.6708], ["La", 0.3579, 0.5005, 0.8718], ["O", 0.5172, 0.716, 0.1838], ["La", 0.9675, 0.1214, 0.1483], ["Ca", 0.3356, 0.345, 0.6308], ["O", 0.6942, 0.5331, 0.1356], ["Ca", 0.5044, 0.8522, 0.3015], ["La", 0.837, 0.2431, 0.8907], ["O", 0.1836, 0.7302, 0.075], ["O", 0.9644, 0.2541, 0.4886], ["La", 0.5483, 0.5773, 0.4519], ["O", 0.3348, 0.9518, 0.2874], ["La", 0.9715, 0.0704, 0.4419], ["Ca", 0.2328, 0.1032, 0.6314], ["La", 0.4032, 0.9447, 0.8261], ["O", 0.2713, 0.9, 0.6612], ["La", 0.4225, 0.0634, 0.1252], ["Ca", 0.67, 0.4757, 0.9606], ["Ca", 0.8764, 0.531, 0.1718], ["O", 0.3391, 0.5411, 0.0753], ["La", 0.0986, 0.4861, 0.6789], ["O", 0.0744, 0.1853, 0.2935], ["Ca", 0.3572, 0.3537, 0.128], ["Ca", 0.0685, 0.6384, 0.4184], ["O", 0.272, 0.0892, 0.8118], ["Ca", 0.1466, 0.3001, 0.875], ["O", 0.3617, 0.2062, 0.2388], ["O", 0.754, 0.5543, 0.7925], ["Ca", 0.6763, 0.7172, 0.093], ["O", 0.5802, 0.9847, 0.1733], ["O", 0.7808, 0.2628, 0.663], ["O", 0.3068, 0.9376, 0.0237], ["O", 0.3228, 0.7153, 0.844], ["La", 0.3601, 0.7054, 0.6442], ["Ca", 0.4862, 0.2583, 0.9094], ["O", 0.0615, 0.5287, 0.2636], ["O", 0.1957, 0.7335, 0.5161], ["O", 0.4541, 0.4566, 0.3206], ["La", 0.8504, 0.6413, 0.6151], ["La", 0.4769, 0.2824, 0.3845], ["La", 0.71, 0.3143, 0.1538], ["O", 0.6629, 0.3134, 0.8732], ["O", 0.959, 0.0295, 0.6486], ["La", 0.6385, 0.4076, 0.7046], ["Ca", 0.6146, 0.814, 0.5562], ["O", 0.7842, 0.1498, 0.0773], ["O", 0.5437, 0.6127, 0.6446], ["O", 0.6576, 0.8961, 0.3963], ["O", 0.4505, 0.7586, 0.4652], ["O", 0.9813, 0.6207, 0.0221], ["O", 0.5418, 0.8416, 0.9452], ["O", 0.9765, 0.3641, 0.7951], ["O", 0.0187, 0.6629, 0.7243], ["O", 0.5054, 0.0785, 0.9465], ["Ca", 0.871, 0.9027, 0.798], ["O", 0.1543, 0.003, 0.4809], ["Ca", 0.2984, 0.8813, 0.4637], ["Ca", 0.9226, 0.5152, 0.8844], ["O", 0.5109, 0.8473, 0.7048], ["Ca", 0.2412, 0.1232, 0.3538], ["O", 0.5315, 0.3529, 0.0762], ["Ca", 0.0223, 0.3637, 0.355], ["O", 0.7196, 0.665, 0.4661], ["O", 0.9856, 0.5145, 0.5244], ["O", 0.8813, 0.9919, 0.2815], ["La", 0.1481, 0.5489, 0.096], ["O", 0.1545, 0.5081, 0.8882], ["O", 0.7756, 0.0548, 0.8354], ["La", 0.0842, 0.85, 0.6224], ["O", 0.0627, 0.964, 0.1025], ["O", 0.461, 0.3706, 0.7616], ["O", 0.1671, 0.2858, 0.6823], ["O", 0.784, 0.8254, 0.9593], ["La", 0.3969, 0.7382, 0.0283], ["O", 0.9554, 0.7718, 0.4895], ["O", 0.6427, 0.2303, 0.3154], ["Ca", 0.5126, 0.5307, 0.16], ["O", 0.5349, 0.6025, 0.9458], ["O", 0.7638, 0.8018, 0.6815], ["Ca", 0.9808, 0.2333, 0.6643], ["O", 0.8436, 0.4005, 0.0139], ["O", 0.3398, 0.203, 0.5039], ["La", 0.6237, 0.7237, 0.8098], ["O", 0.8402, 0.7251, 0.1931], ["La", 0.7753, 0.2979, 0.4591], ["La", 0.8165, 0.8071, 0.3588], ["O", 0.851, 0.3646, 0.2833]]}, "run_times": ["r²SCAN and HSE06 on the channel's crystal in our DFT code (8 atoms): 26 s on 16 vCPUs (Intel Xeon).", "melt, quench and vibrations of the glass with PET-MAD, 6 runs (99 atoms): 1,906 to 2,664 s each on 4 vCPUs (AMD EPYC).", "r²SCAN relaxation of the glass in our DFT code, 6 runs (99 atoms): 201 to 595 s each on 16 vCPUs (AMD EPYC).", "levels of the glass in our DFT code, once with HSE06 and twice with dielectric-dependent PBE0, 6 runs (99 atoms): 333 to 953 s each on 16 vCPUs (AMD EPYC, Intel Xeon).", "melt and quench of the insulator on the channel with PET-MAD, 10 runs (212 atoms): 420 to 1,772 s each on 16 vCPUs (AMD EPYC, Intel Xeon).", "r²SCAN relaxation of the stack in our DFT code, 10 runs (212 atoms): 165 to 870 s each on 16 vCPUs (AMD EPYC, Intel Xeon)."]}